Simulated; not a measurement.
{"material": "amorphous SiO₂/largely crystalline HfO₂ with an oxide layer of 75% Rb and 25% Nb", "family": "dipole layers between amorphous silica and largely crystalline hafnia", "design": {"dopant": "Nb", "codopant": "Rb", "share": 75}, "added_cations_1e14_per_cm2": {"Nb": 1.81, "Rb": 5.44}, "method": "Learned potentials made this structure. NEP89 quenched the two films, and PET-MAD relaxed them, and then, with every mass set to 25 u, melted the middle of the stack at 5000 K, held it at 3200 K for 4.5 ps, cooled it to 1400 K in 9 ps and then to 100 K, and relaxed it. r²SCAN at 500 eV (PAW, Γ point, dipole correction) then relaxed it for up to 12 steps, towards 0.12 eV/Å. Atoms tagged 0 stayed where the potentials put them, and those tagged 2 moved as one body. The undoped stacks' and crystalline oxides' values were calculated beforehand in the DFT code, with the same PAW files. A threshold shift is the vacuum step of a blank, which is the same stack with a layer of HfO₂, less this stack's.", "check_against_measurements": "This method missed its check: for six elements, differences between mean shifts were 0.32 V off, where 0.25 was allowed and predicting no change gives 0.44. That supports a large change's direction, and not its size. The other quantities are unchecked. No measured shift was compared for Nb. No measured shift was compared for Rb.", "limits": "There is no silicon channel, gate metal or fixed charge, and the layer was put at the interface by hand. The potentials have no explicit long-range electrostatics. PET-MAD's energies favour large dipoles more than r²SCAN's do, so it probably exaggerates differences between layers. The slab's free faces can set its gap. The melt's height is fixed by an assumed volume for each oxide, which the added thickness mostly repeats.", "note": "This is one small glass. Its step scatters from glass to glass by 0.6 to 1.2 V, depending on the layer, so only the mean of many is a prediction. A state's shares are as the DFT code divides it among the atoms, and another division would give other shares.", "zero_of_the_shifts": "The blank only adds HfO₂ to HfO₂, which should shift nothing, yet its vacuum step lies 0.26 ± 0.05 V from that of the stack with no layer, for an unknown cause. So the zero of these shifts is unsure by about that much, and those from the blank were mostly more negative than the measured ones.", "threshold_shift_of_all_cells_V": {"mean": -1.664, "standard_error": 0.115, "cells": 126, "mean_from_the_stack_with_no_layer": -1.396}, "r2SCAN": {"vacuum_step_hafnia_less_silica_eV": -1.318, "slab_gap_eV": 3.195, "highest_filled_state_shares": {"O": 0.93, "Si": 0.05, "Hf": 0.0, "Nb": 0.01, "Rb": 0.01}, "lowest_empty_state_shares": {"O": 0.32, "Si": 0.01, "Hf": 0.03, "Nb": 0.63, "Rb": 0.0}, "threshold_shift_V": 0.173, "largest_force_left_eV_per_angstrom": 0.113, "dopants": {"Nb": {"effective_coordination_number": 4.09, "oxygen_bond_angstrom": 1.884, "share_of_its_oxygens_on_Si": 0.25, "share_of_its_oxygens_on_Hf": 0.5}, "Rb": {"effective_coordination_number": 5.45, "oxygen_bond_angstrom": 2.97, "share_of_its_oxygens_on_Si": 0.52, "share_of_its_oxygens_on_Hf": 0.48}}, "Si_O_Si_bridges": 45, "oxygens_on_one_Si": 6, "O_O_bonds": 0}, "structure_from_the_learned_potentials": {"cell_angstrom": [10.5, 10.5, 30.0], "elements": "O O O O O O O O O Si O O Si Si O Si Si Si O O O O O O O Si O O O O O Si O O O O O O O O O O Si Si Si O Si O O O Si O O O Si Si O O Si Si Si O Si O Si Si O O Si O Si Si O Hf O O Hf Hf Hf O O Hf Hf O O O O Hf O O O O Hf Hf Hf Hf Hf O O O O Hf Hf O O O Hf O Hf O O O Hf Hf O O Hf O O Hf O Hf O O O Hf Hf O O O O O O Hf O O O O O O O O O O O Nb Rb O Rb Nb O Rb O O Rb Rb O Rb O O", "tags": "0110111011010100010100100010011100100001110011011111110100010000010011112111221212211112112211111122211222221222112122222212122111112212221211111111111111111111", "positions_angstrom": [[2.528, 2.356, 8.041], [2.966, 8.019, 11.232], [9.592, 0.491, 10.714], [9.384, 2.866, 5.768], [3.122, 0.102, 10.652], [4.113, 2.476, 10.471], [2.965, 1.751, 12.687], [5.701, 1.542, 8.426], [5.527, 1.314, 12.783], [1.724, 7.865, 10.201], [9.777, 0.232, 6.038], [9.253, 8.252, 10.598], [1.121, 2.605, 8.815], [9.673, 1.086, 12.245], [4.651, 5.591, 5.499], [5.046, 5.304, 8.653], [5.757, 1.38, 6.814], [9.924, 9.607, 10.014], [10.267, 6.33, 7.854], [8.082, 0.948, 12.709], [6.161, 8.542, 8.156], [0.676, 4.146, 8.659], [5.15, 4.491, 14.611], [8.3, 8.687, 6.487], [2.06, 7.514, 8.639], [2.782, 2.344, 6.423], [3.969, 9.804, 12.988], [6.246, 7.569, 5.713], [6.214, 5.723, 7.621], [0.127, 0.337, 13.218], [1.0, 9.293, 10.116], [9.644, 6.726, 10.951], [2.756, 3.814, 5.735], [6.211, 10.37, 6.339], [7.114, 3.393, 12.904], [10.495, 1.789, 7.974], [9.468, 9.701, 8.493], [2.093, 6.323, 6.33], [4.251, 1.66, 6.2], [5.186, 9.118, 10.55], [1.498, 2.206, 10.358], [6.955, 7.315, 10.649], [6.706, 8.83, 6.659], [8.045, 3.649, 6.355], [3.851, 9.38, 11.408], [5.133, 0.395, 18.978], [3.29, 5.213, 6.317], [7.075, 8.22, 13.315], [0.79, 6.719, 10.921], [4.776, 6.663, 9.497], [4.163, 0.894, 13.484], [5.678, 4.085, 9.464], [6.772, 2.056, 10.666], [8.811, 6.381, 12.302], [1.117, 7.121, 7.368], [6.895, 1.913, 12.267], [1.428, 1.684, 5.774], [7.371, 4.934, 5.527], [9.78, 4.975, 8.62], [2.863, 1.629, 11.044], [6.162, 5.963, 6.016], [6.855, 2.518, 6.378], [9.676, 9.382, 6.922], [8.59, 4.231, 7.795], [10.389, 1.69, 6.342], [5.829, 7.921, 9.659], [3.717, 4.89, 7.847], [0.492, 8.458, 6.677], [6.468, 4.676, 13.79], [9.208, 5.46, 10.028], [5.553, 2.498, 9.722], [7.219, 7.069, 12.277], [3.37, 9.087, 24.501], [1.67, 1.608, 20.443], [8.625, 10.393, 18.966], [5.319, 5.502, 18.71], [1.622, 2.686, 24.071], [1.622, 7.935, 24.069], [10.246, 4.219, 18.863], [6.873, 6.646, 24.438], [3.27, 2.779, 20.219], [3.371, 5.271, 22.971], [5.122, 7.934, 24.07], [4.801, 8.386, 19.368], [7.143, 1.653, 16.124], [6.459, 9.769, 17.125], [5.404, 2.658, 18.221], [10.375, 0.021, 22.97], [10.116, 7.828, 19.988], [6.834, 2.773, 20.483], [10.369, 3.836, 24.495], [5.12, 9.401, 22.682], [0.054, 9.494, 18.891], [5.021, 1.838, 20.354], [5.203, 6.652, 20.274], [6.716, 9.556, 19.092], [6.739, 4.12, 18.895], [6.84, 5.429, 20.854], [10.372, 6.647, 24.437], [3.373, 1.396, 24.444], [1.622, 4.15, 22.679], [3.337, 9.732, 18.918], [5.33, 0.918, 16.876], [8.624, 9.405, 22.678], [1.624, 1.424, 22.489], [8.625, 6.676, 22.483], [8.622, 2.684, 24.064], [10.372, 9.088, 24.495], [8.616, 1.449, 20.298], [6.869, 3.835, 24.49], [5.118, 1.422, 22.483], [6.873, 1.395, 24.434], [8.627, 6.598, 20.433], [1.51, 6.619, 20.239], [5.122, 6.673, 22.486], [8.582, 5.34, 18.876], [5.12, 2.685, 24.064], [8.621, 4.153, 22.676], [8.627, 1.425, 22.482], [10.371, 5.27, 22.969], [1.624, 6.672, 22.486], [6.872, 0.019, 22.968], [10.39, 9.078, 17.089], [3.372, 3.838, 24.497], [3.688, 10.134, 17.059], [6.871, 5.27, 22.969], [3.372, 0.02, 22.975], [10.374, 5.408, 20.865], [7.233, 4.35, 16.887], [3.344, 0.239, 20.828], [1.947, 8.326, 19.263], [10.212, 3.743, 16.969], [1.624, 9.399, 22.677], [8.623, 7.937, 24.066], [6.901, 0.231, 20.832], [3.371, 6.645, 24.441], [10.372, 1.396, 24.441], [5.119, 4.152, 22.675], [3.356, 5.943, 20.784], [6.872, 9.086, 24.494], [10.37, 0.276, 20.863], [1.575, 0.468, 18.784], [10.474, 2.702, 20.142], [8.447, 2.651, 18.501], [1.319, 5.425, 18.675], [9.401, 4.014, 13.497], [1.346, 0.656, 15.595], [7.952, 5.006, 14.481], [5.258, 7.843, 15.304], [8.376, 3.008, 16.5], [9.357, 2.677, 14.802], [3.121, 4.941, 12.55], [9.821, 2.754, 12.111], [0.387, 4.91, 13.808], [8.502, 9.88, 14.961], [3.52, 4.322, 16.933], [4.265, 1.136, 15.052], [9.99, 6.588, 16.031], [7.154, 7.818, 19.935], [6.218, 5.812, 12.63]]}, "structure_after_r2SCAN": {"cell_angstrom": [10.5, 10.5, 30.0], "elements": "O O O O O O O O O Si O O Si Si O Si Si Si O O O O O O O Si O O O O O Si O O O O O O O O O O Si Si Si O Si O O O Si O O O Si Si O O Si Si Si O Si O Si Si O O Si O Si Si O Hf O O Hf Hf Hf O O Hf Hf O O O O Hf O O O O Hf Hf Hf Hf Hf O O O O Hf Hf O O O Hf O Hf O O O Hf Hf O O Hf O O Hf O Hf O O O Hf Hf O O O O O O Hf O O O O O O O O O O O Nb Rb O Rb Nb O Rb O O Rb Rb O Rb O O", "tags": "0110111011010100010100100010011100100001110011011111110100010000010011112111221212211112112211111122211222221222112122222212122111112212221211111111111111111111", "positions_angstrom": [[2.528, 2.356, 8.041], [2.916, 7.966, 11.186], [9.549, 0.54, 10.738], [9.384, 2.866, 5.768], [3.126, 0.063, 10.605], [4.061, 2.464, 10.462], [2.893, 1.666, 12.67], [5.701, 1.542, 8.426], [5.418, 1.1, 12.84], [1.654, 7.863, 10.185], [9.777, 0.232, 6.038], [9.192, 8.319, 10.662], [1.121, 2.605, 8.815], [9.564, 1.156, 12.275], [4.651, 5.591, 5.499], [5.046, 5.304, 8.653], [5.757, 1.38, 6.814], [9.88, 9.653, 10.036], [10.267, 6.33, 7.854], [7.988, 0.907, 12.736], [6.161, 8.542, 8.156], [0.676, 4.146, 8.659], [4.834, 4.629, 14.457], [8.3, 8.687, 6.487], [2.06, 7.514, 8.639], [2.782, 2.344, 6.423], [3.808, 9.674, 12.965], [6.246, 7.569, 5.713], [6.214, 5.723, 7.621], [0.039, 0.431, 13.249], [0.952, 9.303, 10.126], [9.539, 6.761, 10.936], [2.756, 3.814, 5.735], [6.211, 10.37, 6.339], [6.835, 3.273, 13.02], [10.495, 1.789, 7.974], [9.468, 9.701, 8.493], [2.093, 6.323, 6.33], [4.251, 1.66, 6.2], [5.17, 9.065, 10.558], [1.468, 2.185, 10.359], [6.962, 7.236, 10.514], [6.706, 8.83, 6.659], [8.045, 3.649, 6.355], [3.808, 9.315, 11.372], [4.765, -0.168, 18.934], [3.29, 5.213, 6.317], [6.712, 8.065, 13.153], [0.692, 6.744, 10.912], [4.727, 6.664, 9.467], [4.01, 0.74, 13.49], [5.661, 4.069, 9.455], [6.662, 2.005, 10.732], [8.676, 6.362, 12.261], [1.117, 7.121, 7.368], [6.741, 1.812, 12.331], [1.428, 1.684, 5.774], [7.371, 4.934, 5.527], [9.78, 4.975, 8.62], [2.835, 1.58, 11.026], [6.162, 5.963, 6.016], [6.855, 2.518, 6.378], [9.676, 9.382, 6.922], [8.59, 4.231, 7.795], [10.389, 1.69, 6.342], [5.798, 7.9, 9.62], [3.717, 4.89, 7.847], [0.492, 8.458, 6.677], [6.188, 4.665, 13.672], [9.172, 5.478, 10.005], [5.511, 2.487, 9.729], [7.036, 6.928, 12.145], [2.972, 8.468, 24.478], [1.301, 0.986, 20.43], [8.231, 9.767, 18.996], [4.99, 4.898, 18.639], [1.223, 2.068, 24.047], [1.223, 7.317, 24.045], [9.906, 3.532, 18.9], [6.474, 6.027, 24.414], [2.899, 2.153, 20.189], [2.972, 4.653, 22.947], [4.723, 7.316, 24.046], [4.413, 7.793, 19.355], [6.975, 0.922, 16.099], [6.108, 9.135, 17.128], [5.097, 2.083, 18.038], [9.976, -0.597, 22.946], [9.712, 7.169, 19.836], [6.39, 2.179, 20.446], [9.97, 3.218, 24.471], [4.721, 8.783, 22.658], [-0.317, 8.913, 18.871], [4.635, 1.201, 20.385], [4.825, 6.022, 20.213], [6.318, 8.927, 19.075], [6.389, 3.479, 18.81], [6.458, 4.81, 20.823], [9.974, 6.029, 24.414], [2.974, 0.778, 24.42], [1.223, 3.532, 22.656], [2.973, 9.148, 18.845], [5.05, 0.353, 16.848], [8.225, 8.787, 22.654], [1.225, 0.805, 22.466], [8.226, 6.058, 22.459], [8.223, 2.066, 24.04], [9.974, 8.47, 24.471], [8.222, 0.824, 20.291], [6.47, 3.216, 24.467], [4.719, 0.804, 22.46], [6.474, 0.777, 24.41], [8.238, 5.953, 20.392], [1.123, 6.014, 20.181], [4.723, 6.055, 22.462], [8.247, 4.694, 18.829], [4.721, 2.066, 24.041], [8.222, 3.535, 22.652], [8.228, 0.807, 22.458], [9.972, 4.652, 22.945], [1.225, 6.054, 22.462], [6.473, -0.6, 22.945], [10.037, 8.645, 17.04], [2.973, 3.219, 24.473], [3.365, 9.602, 16.982], [6.472, 4.652, 22.945], [2.973, -0.599, 22.951], [9.995, 4.798, 20.848], [7.061, 3.675, 16.776], [2.965, -0.39, 20.799], [1.576, 7.733, 19.212], [10.056, 2.676, 17.139], [1.226, 8.781, 22.654], [8.224, 7.319, 24.042], [6.475, -0.377, 20.822], [2.972, 6.027, 24.417], [9.973, 0.777, 24.417], [4.72, 3.533, 22.651], [2.968, 5.334, 20.734], [6.473, 8.468, 24.47], [10.0, -0.365, 20.834], [1.223, -0.126, 18.76], [10.1, 2.088, 20.251], [8.075, 2.041, 18.588], [0.908, 4.818, 18.632], [9.106, 4.103, 13.53], [1.091, 0.375, 15.731], [7.618, 5.137, 14.37], [4.806, 7.582, 15.058], [8.165, 2.286, 16.502], [8.954, 2.738, 14.806], [2.728, 4.9, 12.45], [9.616, 2.828, 12.161], [0.091, 4.926, 13.987], [8.458, 9.368, 14.664], [3.258, 3.877, 16.709], [4.032, 0.892, 15.076], [9.407, 6.096, 16.426], [6.771, 7.17, 19.866], [6.063, 5.624, 12.338]]}, "run_times": ["melt and quench of 2 cells with the learned potential PET-MAD, 64 runs (160 atoms): 2,134 to 6,205 s each on 4 vCPUs (AMD EPYC, Intel Xeon).", "r²SCAN relaxation, 126 runs (160 atoms): 122 to 906 s each on 16 vCPUs (AMD EPYC, Intel Xeon).", "HSE06 single point, 4 runs (160 atoms): 405 to 897 s each on 16 vCPUs (AMD EPYC, Intel Xeon)."]}